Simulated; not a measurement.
{"formula": "Ba2Nb6O15(TeO3)2", "space_group": "C2/m", "property": "Seebeck coefficient against doping and temperature", "of": {"carriers": "electrons"}, "method": {"name": "Boltzmann equation at a constant relaxation time, on r²SCAN's bands with spin–orbit coupling", "program": "The DFT code and BoltzTraP2 26.3.1", "known_error": "In our only tests with gaps over 1 eV in r²SCAN, on three oxides and TiCoSb, whose gaps reach 2.2 eV, it fell short of all 14 measured coefficients, typically by a third. Our checks add no k-points between the lines that a note describes, so a value can occasionally be off by several times what they show, above all where many bands cross near an edge, as in a supercell."}, "notes": ["Each mass is that of one parabolic band with as many electrons and the same conductivity or Seebeck coefficient.", "The values without an axis are for grains of all orientations side by side. In so low a symmetry the axes are the conductivity's principal ones, which are found anew at each doping and temperature.", "While one sign of carrier conducts, the coefficient depends on how the relaxation time changes with energy, and not on its length. The second set of values has scattering in proportion to the density of states, which in doped crystals missed measurements by more, nearly always falling short, and sometimes had the wrong sign.", "Doping only moves the Fermi level in the static crystal's bands, which is crude at 10²¹ per cm³. Phonon drag and polarons are left out, and whether the crystal can be so doped or so heated isn't calculated.", "The remaining notes are on the crystal's structure and ground state.", "The gap in r²SCAN is typically 20 to 30% too narrow, by our tests."], "caution": "Some of these results are doubtful; see the notes after them.", "values": {"net_doping_per_cm3": [1e+18, 1e+19, 1e+20, 1e+21], "seebeck_coefficient_microvolt_per_K": {"300 K": [-657, -460, -270, -98], "600 K": [-738, -539, -342, -148], "900 K": [-772, -574, -376, -178]}, "seebeck_coefficient_with_scattering_by_density_of_states_microvolt_per_K": {"300 K": [-564, -369, -193, -95], "600 K": [-696, -498, -305, -133], "900 K": [-750, -552, -355, -168]}, "seebeck_coefficient_by_axis_microvolt_per_K": {"best conducting": {"300 K": [-696, -497, -299, -100], "600 K": [-742, -544, -345, -140], "900 K": [-766, -567, -368, -166]}, "second": {"300 K": [-584, -388, -206, -109], "600 K": [-745, -548, -356, -199], "900 K": [-816, -618, -422, -234]}, "third": {"300 K": [-590, -392, -202, -45], "600 K": [-669, -471, -274, -86], "900 K": [-706, -508, -310, -114]}}, "conductivity_over_relaxation_time_1e18_per_ohm_m_s": {"300 K": [0.022, 0.22, 2.1, 20], "600 K": [0.02, 0.2, 2.0, 19], "900 K": [0.019, 0.19, 1.9, 18]}, "conductivity_over_relaxation_time_by_axis_1e18_per_ohm_m_s": {"best conducting": {"300 K": [0.042, 0.42, 4.5, 50], "600 K": [0.046, 0.46, 4.6, 45], "900 K": [0.042, 0.42, 4.2, 40]}, "second": {"300 K": [0.015, 0.15, 1.2, 7.2], "600 K": [0.01, 0.1, 0.99, 9.5], "900 K": [0.011, 0.11, 1.1, 11]}, "third": {"300 K": [0.0079, 0.078, 0.69, 3.3], "600 K": [0.0042, 0.041, 0.39, 2.6], "900 K": [0.0028, 0.028, 0.27, 2.0]}}, "fermi_level_above_the_conduction_band_bottom_eV": {"300 K": [-0.12, -0.06, 0.0, 0.1], "600 K": [-0.31, -0.19, -0.07, 0.08], "900 K": [-0.52, -0.34, -0.16, 0.05]}, "conductivity_mass_in_electron_masses": {"300 K": [1.3, 1.3, 1.3, 1.4], "600 K": [1.4, 1.4, 1.4, 1.5], "900 K": [1.5, 1.5, 1.5, 1.6]}, "seebeck_mass_in_electron_masses": {"300 K": [3.6, 3.6, 3.7, 3.5], "600 K": [3.3, 3.3, 3.3, 3.0], "900 K": [2.9, 2.9, 2.9, 2.6]}, "highest_power_factor_over_relaxation_time_1e10_W_per_m_K2_s": {"300 K": 23, "600 K": 43, "900 K": 57}, "doping_at_that_power_factor_per_cm3": {"300 K": 5e+20, "600 K": 7e+20, "900 K": 1e+21}, "seebeck_coefficient_at_that_power_factor_microvolt_per_K": {"300 K": -150, "600 K": -173, "900 K": -178}, "gap_of_these_bands_eV": 2.73}, "structure": {"cell": {"a": 16.757, "b": 5.705, "c": 9.645, "beta": 96.78}, "sites": [["Ba", "4i", 0.1393, 0, 0.5285], ["Nb", "4i", 0.0982, 0, 0.9155], ["Nb", "4i", 0.3234, 0, 0.8308], ["Nb", "4i", 0.4808, 0, 0.3369], ["Te", "4i", 0.2746, 0, 0.2493], ["O", "2a", 0, 0, 0], ["O", "4h", 0, 0.2788, 0.5], ["O", "4i", 0.2095, 0, 0.8496], ["O", "4i", 0.358, 0, 0.3975], ["O", "4i", 0.4183, 0, 0.7209], ["O", "8j", 0.0659, 0.2408, 0.7788], ["O", "8j", 0.145, 0.2489, 0.0535], ["O", "8j", 0.2183, 0.2407, 0.331]], "relaxed_in": "r²SCAN", "starting_structure": "a measured one from the Crystallography Open Database"}, "ground_state": {"method": "r²SCAN", "program": "dft", "energy_above_hull_meV_per_atom": 0, "magnetic_order": "none"}, "notes_on_the_results": {"notes": ["The bands have a gap of 2.73 eV, against a gap of 2.74 eV without spin–orbit coupling.", "Within 0.3 eV of their bottom, the conduction bands have minima at the zone-boundary point k = (0, 0, 0.5) (one valley), at the zone-boundary point k = (1, 0, −0.5) (one valley, 0.02 eV higher), at the zone-boundary point k = (1, 0, −0.5) (one valley, 0.07 eV higher) and at the zone-boundary point k = (0, 0, 0.5) (one valley, 0.08 eV higher). Here k is in the reciprocal axes of the conventional cell. Valleys with a barrier of under 15 meV between them count as one. Where two bands cross, the interpolation can make the crossing look like a valley.", "The sums count the calculated bands' states within 1.2 eV of the band edges, with BoltzTraP2's limit on the Fermi function's argument (fd._FD_XMAX) set to 60. For the second set, our script finds the mean squared velocity at each energy in bins of 0.005 meV, on up to eight randomly shifted k-meshes.", "BoltzTraP2 interpolated the bands from 2,433 k-points that symmetry leaves distinct, and misses further points near the edges by about 1 meV. The crystal's lattice planes lie up to 9.6 Å apart, so each k-point near a band edge was put on a line of 16 across the zone, at right angles to those planes. As a check, the sums were repeated with lines of half as many, and with a Fourier series that is smoother from one line to the next, each time with other random shifts. That changes the given tables of Seebeck coefficients and conductivities by 1% or less, with a coefficient's size taken as at least 86 μV/K and at most 500.", "The highest power factor is sought among the dopings of 10¹⁷ to 10²¹ per cm³ that give the coefficient the carriers' own sign, and leave the Fermi level within 0.5 eV of the gap. At 900 K it is still rising at one of those limits."]}, "run_times": {"this_property": ["r²SCAN+SOC single point with band energies, 5 runs (31 atoms, 24 k-points): from 37 s (bands at 33 k-points) to 2.9 min (bands at 94 k-points) on 16 vCPUs, summing to 9.7 min.", "r²SCAN+SOC single point with band energies, 13 runs (31 atoms, 24 k-points): from 2.6 min (bands at 158 k-points) to 7.2 min (bands at 157 k-points) on 16 vCPUs (Intel Xeon), summing to 65 min.", "BoltzTraP2, band interpolation and Boltzmann transport, 3 runs (31 atoms, 24 bands): from 39 s (1,229 irreducible k-points) to 64 s (2,433 irreducible k-points) on 4 vCPUs, summing to 2.5 min.", "BoltzTraP2, band interpolation and search for valleys (31 atoms, 24 bands, 395 irreducible k-points): 3 s on 4 vCPUs (AMD EPYC).", "Together these used 20 vCPU-hours."]}}